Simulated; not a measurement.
{"formula": "Ag3PtRh3O8", "space_group": "C2/m", "property": "refractive index and optical absorption", "method": {"name": "r²SCAN by independent particles, moved to HSE06's gap, without excitons, local fields, phonons or spin–orbit coupling", "program": "dft"}, "notes": ["The onsets share the error of HSE06's gap. In our tests on 13 compounds of Ru, Rh or Os without moments, to which it gave under 2.3 eV, HSE06's gap was always wider than the measured one, by 0.35 eV on average.", "Coordinates of k are in the reciprocal axes of the conventional cell.", "The remaining notes are on the crystal's structure and ground state.", "r²SCAN puts Cu's and Ag's filled d levels too high, so such a compound's gap is typically 0.8 to 1.5 eV too narrow, and can close."], "caution": "Some of these results are doubtful; see the notes after them.", "values": {"refractive_index_at_long_wavelengths": 2.62, "electronic_permittivity": 6.87, "refractive_index_at_589_nm": 2.94, "refractive_index_at_589_nm_by_polarisation": {"nearly perpendicular to the ab plane": 2.84, "along b": 2.94, "at 3° from a": 3.03}, "birefringence_at_long_wavelengths": 0.173, "birefringence_at_589_nm": 0.186, "abbe_number": null, "onset_of_direct_absorption_at_1_per_μm_eV": 2.28, "onset_above_band_gap_eV": 0.18, "onset_of_direct_absorption_at_10_per_μm_eV": 2.65, "direct_absorption_at_589_nm_per_μm": 0, "efficiency_of_an_ideal_solar_cell_0.5_μm_thick_by_direct_absorption_percent": 15.3}, "structure": {"cell": {"a": 10.671, "b": 6.165, "c": 7.183, "beta": 120.31}, "sites": [["Ag", "2a", 0, 0, 0], ["Ag", "4e", 0.25, 0.25, 0], ["Pt", "2d", 0, 0.5, 0.5], ["Rh", "2c", 0, 0, 0.5], ["Rh", "4f", 0.25, 0.25, 0.5], ["O", "4i", 0.1114, 0, 0.3373], ["O", "4i", 0.3887, 0, 0.6607], ["O", "8j", 0.1372, 0.2518, 0.6609]], "relaxed_in": "r²SCAN", "starting_structure": "a calculated one from the Alexandria database"}, "ground_state": {"method": "r²SCAN", "program": "dft", "energy_above_hull_meV_per_atom": 49, "magnetic_order": "none"}, "notes_on_the_results": {"notes": ["The shift to HSE06's gap, of 1.28 eV, is probably set by d or f levels. It would then be false for the other transitions, and this spectrum far from the real one.", "Every transition is moved up by 1.28 eV, which makes the least direct gap 2.26 eV, as in HSE06. The band gap in HSE06 is 2.10 eV, and without phonons nothing is absorbed between the two.", "The transition across r²SCAN's least direct gap, at a point near k = (0.24, 0.46, −0.08), is weak: its Kane energy 2|p|²/m is 0.01 eV, as a mean over polarisations. The first transition at that point whose mean Kane energy is 1 eV or more lies 2.18 eV higher.", "The polarisations' onsets lie close together: their spread, from where one reaches 1 per μm to where all do, is 0.06 eV.", "Up to 9 eV, the mean ε₂, smoothed by 0.1 eV, has peaks of 6.4 at 4.9 eV and 7.0 at 5.9 eV.", "The mean index rises by 0.2700 from 656 to 486 nm, for an Abbe number of 7.2, which doesn't count, since the crystal absorbs at or near those wavelengths.", "Sunlight (AM1.5G) offers 12.6 mA/cm² above the band gap of 2.10 eV, of which a film 500 nm thick on a mirror, with no reflection at its front, absorbs 9.3 by direct transitions. With only the radiative loss of a perfect absorber with that gap, a film's efficiency would be 15.3%. That is as uncertain as the absorption near the edge.", "The shift exceeds the gap that it corrects, so the strength of the absorption near the edge is uncertain. If p, d or f levels of Pt form a band edge, spin–orbit coupling mixes them, which can brighten a weak or forbidden transition, though not one that parity forbids."], "on_the_method": {"known_error": "In our test on pyrite, in which so large a shift was set by d levels, this method put the edge of absorption over 1 eV too high."}}, "run_times": {"this_property": ["HSE06 single point with band energies (15 atoms, 84 k-points, bands at 10 k-points): 48 s on 16 vCPUs (AMD EPYC).", "r²SCAN single point with independent-particle optics (15 atoms, 160 k-points, 80-point k-mesh for the optics, 152 bands, k·p interpolation between the k-points): 91 s on 4 vCPUs (AMD EPYC).", "r²SCAN single point with independent-particle optics (15 atoms, 160 k-points, 1 k-point for the optics, 40 empty bands): 37 s on 4 vCPUs (AMD EPYC).", "Together these used 21 vCPU-minutes."]}}